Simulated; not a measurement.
{"formula": "CaAg2Ga6", "space_group": "Immm", "property": "Bader charges", "method": {"name": "r²SCAN, with Bader's analysis of the density", "program": "our DFT code", "known_error": "In our tests on over 100 crystals, our DFT code's and VASP's mean charges of an element differed by 0.01 e in the median, and by about 0.3 e at most, in perchlorates, where our DFT code's match a calculation with all the electrons."}, "notes": ["A Bader charge is not an oxidation state: in a salt it's usually smaller, and in an alloy it also counts how the atoms share the space.", "Our own script averages the atoms' charges, and gives any maximum of the density on a bond between two like atoms of a non-metal or metalloid to those atoms.", "Electrons between the atoms, as in an electride, count as an atom's unless the density has a maximum there."], "structure": {"cell": {"a": 4.166, "b": 7.24, "c": 11.873}, "sites": [["Ca", "2a", 0, 0, 0], ["Ag", "4j", 0.5, 0, 0.384], ["Ga", "4h", 0, 0.1748, 0.5], ["Ga", "8l", 0, 0.3123, 0.3063]], "relaxed_in": "r²SCAN", "starting_structure": "a calculated one from the Alexandria database"}, "values": {"mean_charges_e": {"Ca": 1.42, "Ag": -0.13, "Ga": -0.19}, "mean_basin_volumes_Å3": {"Ca": 15.4, "Ag": 19.5, "Ga": 20.8}}, "ground_state": {"method": "r²SCAN", "program": "our DFT code", "energy_above_hull_meV_per_atom": 101, "magnetic_order": "none"}, "run_times": {"this_property": ["Our DFT code, r²SCAN single point with Bader charges (9 atoms, 540 k-points): 64 s on 4 vCPUs (Intel Xeon)."]}}